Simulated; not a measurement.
{"material": "Cu(111) on VB(111) (CrB structure)", "family": "metal films on borides", "design": {"metal": "Cu(111)", "substrate": "VB(111)"}, "interface": "Cu(111) on VB(111) (CrB structure)", "metal_structure": "fcc", "model": "A clean film on a clean face, at 0 K. It is strained to a common cell with at least six of its atoms to a layer, and never to a smaller one or a multiple of that, even where the two lattices match, so it usually meets the face at many different sites. The work of adhesion is the work to part them, or twice the metal's surface energy if that is less. The contact angle follows from it by the Young–Dupré equation.", "method": "r²SCAN+rVV10 with PAW at 450 eV, in the DFT code. The learned potential PET-MAD searched for the face's reconstruction and the film's placing, and DFT relaxed the lowest that it found, with the ceramic's lower half held and the film's outer layers rigid. There is no dipole correction. Each material's crystal and surface energy, and an insulator's band edges, were calculated once beforehand, and aren't among this design's timed runs.", "check_against_measurements": {"summary": "The work of adhesion was compared with published wetting, mostly read at second hand (Samsonov 1973, Passerone 2006 and 2007, and others). Nearly all is of liquid drops, whose works were divided by 0.78, the median ratio of the liquids' measured tensions to the calculated surface energies. On 18 pairs, changes were 1.21 J/m² off, against 1.36 for predicting none. All 18 were calculated to wet fully, though 13 were measured at over 90°, perhaps on oxidised faces. Each value is then twice the metal's surface energy, whatever the substrate. With one disputed pair, Cu on TiB₂, the method is no better than predicting no change. The height is unchecked. Those pairs are all on TiB₂, ZrB₂ and HfB₂, so the other borides are unchecked, as are films of Sb, Bi and compounds.", "properties": {"work of adhesion": {"bar": "missed, with an error in a change of 1.21 J/m² where at most 0.45 was allowed, and 55% of signs right where 80% were needed", "least_change_taken_as_resolved": "1.3 J/m²"}}}, "work_of_adhesion_J_per_m2": 3.62, "work_to_part_J_per_m2": 3.62, "work_to_part_before_sides_relax_J_per_m2": 3.97, "work_to_part_by_PET_MAD_J_per_m2": 3.22, "given_back_as_sides_relax_J_per_m2": {"film": 0.26, "ceramic": 0.09}, "contact_angle_degrees": 18, "metal_surface_energy_J_per_m2": 1.85, "ceramic_surface_energy_mean_of_both_faces_J_per_m2": 3.82, "first_layer_above_highest_ceramic_atom_angstrom": 1.74, "first_layer_to_nearest_ceramic_atom": {"Cu–B": {"least_angstrom": 2.09, "mean_angstrom": 2.32, "film_atoms": 10, "film_atoms_near_the_least": 8, "near_means_within_angstrom": 0.35}, "Cu–V": {"least_angstrom": 2.38, "mean_angstrom": 2.56, "film_atoms": 10, "film_atoms_near_the_least": 10, "near_means_within_angstrom": 0.35}}, "in_the_top_angstrom_of_a_cell_of_the_bare_face": "2 B and 2 V", "area_angstrom2": 52.4, "film_principal_strains": [0.0179, -0.0617], "angle_as_laid_between_film_shortest_in_plane_bond_and_face_shortest_repeat_degrees": 29.3, "k_mesh": [6, 2, 1], "crystals": ["VB is indexed in Cmcm, with a = 3.025 Å, b = 7.993 Å, c = 2.954 Å, as DFT relaxed it. It started from the Crystallography Open Database's entry 2107291, which PET-MAD relaxed first."], "structure_relaxed_by_PET_MAD": {"cell_angstrom": [[1.071, 4.091, 0.0], [-11.749, 4.091, 0.0], [0.0, 0.0, 28.005]], "elements": ["B", "B", "B", "V", "V", "V", "V", "V", "V", "B", "B", "B", "B", "B", "B", "V", "V", "V", "V", "V", "V", "B", "B", "B", "B", "B", "B", "V", "V", "V", "V", "V", "V", "B", "B", "B", "B", "B", "B", "V", "V", "V", "V", "V", "V", "B", "B", "B", "B", "B", "B", "V", "V", "V", "V", "V", "V", "B", "B", "B", "Cu", "Cu", "Cu", "Cu", "Cu", "Cu", "Cu", "Cu", "Cu", "Cu", "Cu", "Cu", "Cu", "Cu", "Cu", "Cu", "Cu", "Cu", "Cu", "Cu", "Cu", "Cu", "Cu", "Cu", "Cu", "Cu", "Cu", "Cu", "Cu", "Cu", "Cu", "Cu", "Cu", "Cu", "Cu", "Cu", "Cu", "Cu", "Cu", "Cu"], "positions_angstrom": [[-3.172, 3.619, 5.5], [-7.445, 3.619, 5.5], [-10.648, 7.709, 5.5], [-0.024, 1.686, 5.672], [-4.297, 1.686, 5.672], [-7.5, 5.777, 5.672], [-1.021, 4.152, 6.098], [-5.295, 4.152, 6.098], [-9.568, 4.152, 6.098], [-2.204, 2.276, 6.079], [-6.477, 2.276, 6.079], [-9.68, 6.367, 6.079], [-3.124, 1.46, 7.49], [-6.327, 5.551, 7.49], [-10.6, 5.551, 7.49], [-3.235, 3.667, 7.68], [-7.508, 3.667, 7.68], [-10.711, 7.758, 7.68], [-1.03, 2.022, 8.067], [-5.303, 2.022, 8.067], [-8.506, 6.113, 8.067], [-1.128, 4.237, 8.267], [-5.402, 4.237, 8.267], [-9.675, 4.237, 8.267], [-2.066, 3.414, 9.541], [-6.34, 3.414, 9.541], [-9.542, 7.505, 9.541], [-3.236, 1.535, 9.714], [-6.439, 5.626, 9.714], [-10.712, 5.626, 9.714], [0.043, 3.986, 10.135], [-4.228, 3.985, 10.135], [-8.505, 3.977, 10.128], [-1.126, 2.102, 10.302], [-5.396, 2.102, 10.303], [-8.604, 6.185, 10.298], [-2.065, 1.289, 11.604], [-5.267, 5.378, 11.6], [-9.546, 5.362, 11.59], [-2.152, 3.497, 11.787], [-6.432, 3.491, 11.775], [-9.641, 7.572, 11.774], [0.042, 1.85, 12.188], [-4.23, 1.86, 12.206], [-7.437, 5.919, 12.178], [-0.057, 4.062, 12.364], [-4.329, 4.07, 12.356], [-8.61, 4.035, 12.337], [-0.963, 3.24, 13.716], [-5.252, 3.253, 13.674], [-8.462, 7.279, 13.656], [-2.159, 1.364, 13.815], [-5.349, 5.452, 13.824], [-9.612, 5.393, 13.789], [-3.149, 3.833, 14.164], [-7.442, 3.762, 14.121], [-10.624, 7.891, 14.184], [0.018, 1.897, 14.367], [-4.286, 1.947, 14.436], [-7.492, 5.944, 14.391], [-1.601, 4.345, 16.253], [-0.996, 1.958, 16.199], [-3.98, 5.161, 16.268], [-3.299, 2.644, 16.328], [-6.322, 6.132, 16.209], [-5.556, 3.49, 15.805], [-8.67, 7.1, 15.794], [-8.083, 4.645, 16.306], [-11.016, 7.73, 16.541], [-10.449, 5.396, 16.202], [-2.436, 1.708, 18.387], [-0.747, 3.36, 18.413], [-4.819, 2.564, 18.312], [-3.09, 4.174, 18.349], [-7.134, 3.398, 18.27], [-5.44, 5.009, 18.292], [-9.497, 4.199, 18.267], [-7.766, 5.866, 18.381], [-11.834, 5.048, 18.425], [-10.077, 6.622, 18.411], [-2.171, 3.134, 20.449], [-1.531, 0.68, 20.449], [-4.52, 3.952, 20.449], [-3.881, 1.498, 20.449], [-6.87, 4.77, 20.449], [-6.231, 2.316, 20.449], [-9.22, 5.588, 20.449], [-8.581, 3.134, 20.449], [-11.57, 6.406, 20.449], [-10.93, 3.952, 20.449], [-1.814, 4.497, 22.505], [-1.174, 2.043, 22.505], [-4.164, 5.316, 22.505], [-3.524, 2.861, 22.505], [-6.514, 6.134, 22.505], [-5.874, 3.679, 22.505], [-8.863, 6.952, 22.505], [-8.224, 4.497, 22.505], [-11.213, 7.77, 22.505], [-10.574, 5.316, 22.505]]}, "structure_relaxed_by_DFT": {"cell_angstrom": [[1.071, 4.091, 0.0], [-11.749, 4.091, 0.0], [0.0, 0.0, 28.005]], "elements": ["B", "B", "B", "V", "V", "V", "V", "V", "V", "B", "B", "B", "B", "B", "B", "V", "V", "V", "V", "V", "V", "B", "B", "B", "B", "B", "B", "V", "V", "V", "V", "V", "V", "B", "B", "B", "B", "B", "B", "V", "V", "V", "V", "V", "V", "B", "B", "B", "B", "B", "B", "V", "V", "V", "V", "V", "V", "B", "B", "B", "Cu", "Cu", "Cu", "Cu", "Cu", "Cu", "Cu", "Cu", "Cu", "Cu", "Cu", "Cu", "Cu", "Cu", "Cu", "Cu", "Cu", "Cu", "Cu", "Cu", "Cu", "Cu", "Cu", "Cu", "Cu", "Cu", "Cu", "Cu", "Cu", "Cu", "Cu", "Cu", "Cu", "Cu", "Cu", "Cu", "Cu", "Cu", "Cu", "Cu"], "positions_angstrom": [[-3.172, 3.619, 5.5], [-7.445, 3.619, 5.5], [-10.648, 7.709, 5.5], [-0.024, 1.686, 5.672], [-4.297, 1.686, 5.672], [-7.5, 5.777, 5.672], [-1.021, 4.152, 6.098], [-5.295, 4.152, 6.098], [-9.568, 4.152, 6.098], [-2.204, 2.276, 6.079], [-6.477, 2.276, 6.079], [-9.68, 6.367, 6.079], [-3.124, 1.46, 7.49], [-6.327, 5.551, 7.49], [-10.6, 5.551, 7.49], [-3.235, 3.667, 7.68], [-7.508, 3.667, 7.68], [-10.711, 7.758, 7.68], [-1.03, 2.022, 8.067], [-5.303, 2.022, 8.067], [-8.506, 6.113, 8.067], [-1.128, 4.237, 8.267], [-5.402, 4.237, 8.267], [-9.675, 4.237, 8.267], [-2.066, 3.414, 9.541], [-6.34, 3.414, 9.541], [-9.542, 7.505, 9.541], [-3.236, 1.535, 9.714], [-6.439, 5.626, 9.714], [-10.712, 5.626, 9.714], [0.045, 3.992, 10.128], [-4.227, 3.989, 10.128], [-8.504, 3.982, 10.117], [-1.125, 2.106, 10.303], [-5.398, 2.104, 10.302], [-8.604, 6.189, 10.297], [-2.062, 1.29, 11.59], [-5.267, 5.374, 11.586], [-9.545, 5.36, 11.573], [-2.152, 3.501, 11.773], [-6.432, 3.489, 11.767], [-9.642, 7.573, 11.762], [0.045, 1.863, 12.172], [-4.23, 1.866, 12.184], [-7.439, 5.926, 12.163], [-0.059, 4.071, 12.348], [-4.334, 4.069, 12.336], [-8.613, 4.037, 12.314], [-0.969, 3.256, 13.726], [-5.252, 3.247, 13.678], [-8.459, 7.286, 13.648], [-2.15, 1.379, 13.784], [-5.344, 5.446, 13.794], [-9.608, 5.403, 13.752], [-3.147, 3.849, 14.131], [-7.433, 3.77, 14.098], [-10.614, 7.911, 14.164], [0.028, 1.915, 14.37], [-4.264, 1.954, 14.42], [-7.485, 5.949, 14.39], [-1.584, 4.319, 16.167], [-0.99, 1.939, 16.19], [-3.961, 5.175, 16.21], [-3.296, 2.639, 16.278], [-6.31, 6.125, 16.165], [-5.59, 3.546, 15.857], [-8.677, 7.092, 15.807], [-8.078, 4.638, 16.265], [-11.006, 7.71, 16.504], [-10.443, 5.386, 16.146], [-2.448, 1.683, 18.32], [-0.761, 3.344, 18.351], [-4.831, 2.545, 18.271], [-3.099, 4.153, 18.279], [-7.147, 3.384, 18.226], [-5.448, 4.989, 18.226], [-9.513, 4.183, 18.216], [-7.781, 5.854, 18.324], [-11.849, 5.036, 18.372], [-10.088, 6.603, 18.355], [-2.164, 3.145, 20.378], [-1.524, 0.69, 20.378], [-4.514, 3.963, 20.378], [-3.874, 1.509, 20.378], [-6.864, 4.781, 20.378], [-6.224, 2.327, 20.378], [-9.214, 5.599, 20.378], [-8.574, 3.145, 20.378], [-11.564, 6.417, 20.378], [-10.924, 3.963, 20.378], [-1.807, 4.508, 22.433], [-1.168, 2.054, 22.433], [-4.157, 5.326, 22.433], [-3.518, 2.872, 22.433], [-6.507, 6.145, 22.433], [-5.867, 3.69, 22.433], [-8.857, 6.963, 22.433], [-8.217, 4.508, 22.433], [-11.207, 7.781, 22.433], [-10.567, 5.326, 22.433]]}, "run_times": ["search of a film's placings with PET-MAD (100 atoms): 84 s on 16 vCPUs (AMD EPYC).", "r²SCAN+rVV10 relaxation of a slab, 5 runs (40 to 100 atoms): 47 to 229 s each on 16 vCPUs (AMD EPYC, Intel Xeon)."]}